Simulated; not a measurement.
{"formula": "PbBrF", "space_group": "P4/nmm", "property": "band gap under pressure", "method": {"name": "r²SCAN, from cells of slightly less and more volume with the shape and atoms relaxed, at 0 K", "program": "dft", "known_error": "In our tests of r²SCAN on nine mostly stiff crystals without moments, the gap's dE/d ln V was on average 1.0 eV from the measured one and its dE/dP 7 meV per GPa, though a soft crystal's error per GPa can be many times that."}, "notes": ["The slopes leave out spin–orbit coupling, which can change them.", "The remaining notes are on the crystal's structure and ground state.", "Without spin–orbit coupling, the gap in r²SCAN of a halide of Tl or Pb is typically about 10% too narrow.", "With spin–orbit coupling a gap in r²SCAN is usually too narrow, so it needn't be nearer the real one than the gap without."], "caution": "Some of these results are doubtful; see the notes after them.", "values": {"gap_slope_with_pressure_meV_per_GPa": null, "gap_slope_with_log_volume_eV": null, "least_direct_gap_slope_with_log_volume_eV": null, "hydrostatic_bulk_modulus_GPa": 32.8}, "structure": {"origin_choice": 2, "cell": {"a": 4.177, "c": 7.746}, "sites": [["Pb", "2c", 0.25, 0.25, 0.1886], ["Br", "2c", 0.25, 0.25, 0.6535], ["F", "2a", 0.75, 0.25, 0]], "relaxed_in": "r²SCAN", "starting_structure": "a measured one from the Crystallography Open Database"}, "ground_state": {"method": "r²SCAN", "program": "dft", "energy_above_hull_meV_per_atom": 0, "band_gap_eV": 2.97, "band_gap_with_spin_orbit_eV": 2.64, "magnetic_order": "none"}, "notes_on_the_results": {"notes": ["With 2% less and more volume (steps of 0.02 in ln V), and the shape and atoms relaxed, the pressure changes by +0.78 and −0.53 GPa, which is a bulk modulus of 32.8 GPa. Each 1% of volume changes a by 0.01% and c by 0.97%.", "The r²SCAN gap changes by +4 meV when squeezed and by +8 meV when stretched. Those make no single slope. The squeezed side alone gives a dE/d ln V of −0.20 eV and the stretched side 0.38, and neither counts as a result.", "The least direct gap changes by +4 meV when squeezed and by +8 meV when stretched. Those make no single slope. The squeezed side alone gives a dE/d ln V of −0.20 eV and the stretched side 0.38, and neither counts as a result."]}, "run_times": {"this_property": ["r²SCAN relaxation in a fixed cell, 3 runs (6 atoms, 294 k-points): from 7 s (1 step) to 12 s (4 steps) on 4 vCPUs (AMD EPYC), summing to 30 s.", "r²SCAN relaxation in a fixed cell, 4 runs (6 atoms, 294 k-points): from 9 s (2 steps) to 19 s (4 steps) on 4 vCPUs (AMD EPYC), summing to 53 s.", "r²SCAN single point with band energies, 3 runs (6 atoms, 64 k-points): from 6 s to 6 s (both of those: bands at 25 k-points) on 4 vCPUs (AMD EPYC), summing to 18 s.", "Together these used 6.7 vCPU-minutes."]}}